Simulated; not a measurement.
{"formula": "RuZn2Ga", "space_group": "P2_1/m", "property": "Bader charges", "method": {"name": "r²SCAN, with Bader's analysis of the density", "program": "our DFT code", "known_error": "In our tests on over 100 crystals, our DFT code's and VASP's mean charges of an element differed by 0.01 e in the median, and by about 0.3 e at most, in perchlorates, where our DFT code's match a calculation with all the electrons."}, "notes": ["Sites are numbered by element in the order of the structure's list, and are given only where an element's atoms differ by 0.05 e or more.", "A Bader charge is not an oxidation state: in a salt it's usually smaller, and in an alloy it also counts how the atoms share the space.", "Our own script averages the atoms' charges, and gives any maximum of the density on a bond between two like atoms of a non-metal or metalloid to those atoms.", "Electrons between the atoms, as in an electride, count as an atom's unless the density has a maximum there."], "structure": {"cell": {"a": 4.993, "b": 4.204, "c": 5.286, "beta": 95.07}, "sites": [["Ru", "2e", 0.1703, 0.25, 0.1865], ["Zn", "2e", 0.1155, 0.25, 0.6791], ["Zn", "2e", 0.6327, 0.25, 0.5135], ["Ga", "2e", 0.6639, 0.25, 0.0223]], "relaxed_in": "r²SCAN", "starting_structure": "a calculated one from the Alexandria database"}, "values": {"mean_charges_e": {"Ru": -0.7, "Zn": 0.21, "Ga": 0.29}, "charges_of_unlike_sites_e": {"Zn1": 0.27, "Zn2": 0.14}, "mean_basin_volumes_Å3": {"Ru": 17.7, "Zn": 12.3, "Ga": 13.0}}, "ground_state": {"method": "r²SCAN", "program": "our DFT code", "energy_above_hull_meV_per_atom": 48, "magnetic_order": "none"}, "run_times": {"this_property": ["Our DFT code, r²SCAN single point with Bader charges (8 atoms, 784 k-points): 17 s on 16 vCPUs (AMD EPYC)."]}}